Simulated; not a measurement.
{"formula": "SrCa2Rh3O8", "space_group": "R3m", "property": "Bader charges", "method": {"name": "r²SCAN, with Bader's analysis of the density", "program": "our DFT code", "known_error": "In our tests on over 100 crystals, our DFT code's and VASP's mean charges of an element differed by 0.01 e in the median, and by about 0.3 e at most, in perchlorates, where our DFT code's match a calculation with all the electrons."}, "notes": ["Sites are numbered by element in the order of the structure's list, and are given only where an element's atoms differ by 0.05 e or more.", "A Bader charge is not an oxidation state: in a salt it's usually smaller, and in an alloy it also counts how the atoms share the space.", "Our own script averages the atoms' charges, and gives any maximum of the density on a bond between two like atoms of a non-metal or metalloid to those atoms.", "Electrons between the atoms, as in an electride, count as an atom's unless the density has a maximum there.", "The remaining notes are on the crystal's structure and ground state.", "Without a U, r²SCAN can turn an insulating oxide or halide with moments into a metal.", "r²SCAN can give a metal moments that are too large, or that the real one lacks, and can choose the wrong order."], "caution": "The crystal's structure or ground state is in some doubt; see the notes after the results.", "values": {"mean_charges_e": {"Sr": 1.59, "Ca": 1.56, "Rh": 1.4, "O": -1.11}, "charges_of_unlike_sites_e": {"O1": -1.06, "O2": -1.02, "O3": -1.12, "O4": -1.16}, "mean_basin_volumes_Å3": {"Sr": 18.9, "Ca": 12.7, "Rh": 12.7, "O": 13.2}}, "structure": {"cell": {"a": 6.416, "c": 15.828}, "sites": [["Sr", "3a", 0, 0, 0], ["Ca", "3a", 0, 0, 0.24], ["Ca", "3a", 0, 0, 0.6196], ["Rh", "9b", 0.1675, 0.8325, 0.4545], ["O", "3a", 0, 0, 0.3899], ["O", "3a", 0, 0, 0.849], ["O", "9b", 0.1444, 0.8556, 0.7231], ["O", "9b", 0.1831, 0.8169, 0.187]], "relaxed_in": "r²SCAN", "starting_structure": "a calculated one from the Alexandria database"}, "ground_state": {"method": "r²SCAN", "program": "our DFT code", "energy_above_hull_meV_per_atom": 86, "magnetic_order": "antiferromagnetic", "kind_of_order_is_decided_in_this_method": false}, "notes_on_the_results": {"notes": ["The remaining notes are on the crystal's structure and ground state.", "The magnetic order is undecided, since the lowest states are too close to rank with confidence."]}, "run_times": {"this_property": ["Our DFT code, r²SCAN single point with Bader charges (28 atoms, 256 k-points, spin-polarised): 63 s on 16 vCPUs (AMD EPYC)."]}}